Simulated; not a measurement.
{"formula": "KScO2", "space_group": "R-3m", "property": "point defect", "of": {"defect": "Sc vacancy"}, "method": {"name": "r²SCAN supercell at one k-point, searched from several starting structures in PBEsol, corrected for its size, and set against HSE06's band edges", "program": "VASP 6.6.1, with our DFT code for the band edges and the permittivity, and pydefect 0.10.1 for the correction", "known_error": "This sort of defect wasn't checked systematically, but donors' levels deeper than 0.1 eV were 0.4 eV from measured ones on average, and anion vacancies' 0.6 eV, and localised holes were up to 0.8 eV too deep; formation energies were 0.5 eV off for Schottky and Frenkel pairs, nearly all in halides, and a like calculation of neutral oxygen vacancies was 0.8 eV off."}, "notes": ["Charges from +3 to −3 were calculated, in a supercell of 64 atoms whose images lie 9.6 Å apart. There, at one mean-value k-point, away from Γ, VASP relaxed 51 defect structures with PBEsol, and then, with r²SCAN, the best at each charge that the defect held. A relaxation stops, often at its first step in the second functional, once it is predicted to gain under 4 meV more in the first or 8 meV in the second, and that gain is counted. One that runs out of steps may have up to 50 meV left. The size correction (after Kumagai and Oba) uses a static permittivity of 8.4 to 19.0 by axis.", "At a charge of −1 or above, the vacancy's holes can bond the anions around it in many ways. So further starting structures brought those anions together, or moved one towards the empty site. The most promising new structures, if any, were also relaxed in r²SCAN, and count where it finds them clearly lower. A still lower one isn't ruled out.", "The remaining notes are on the crystal's structure and ground state.", "The gap in r²SCAN is typically 20 to 30% too narrow, by our tests."], "caution": "Some of these results are doubtful; see the notes after them.", "values": {"host_band_gap_eV": 5.36, "stable_charges": null, "transition_levels": [{"charges": "-1/-2", "above_valence_band_eV": null, "below_conduction_band_eV": null}, {"charges": "-2/-3", "above_valence_band_eV": 2.12, "below_conduction_band_eV": 3.25, "kind": "hole localised at the defect"}], "formation_energy_with_fermi_level_at_valence_band_top_eV": {"+2": 3.61, "+1": 4.27, "-1": null, "-2": 7.52, "-3": 9.63}, "formation_energy_with_fermi_level_in_mid_gap_eV": 1.59, "growth_for_these_energies": {"favours_the_defect": "most", "chemical_potentials_from_elements_at_0_K_eV": {"Sc": -8.6}, "in_equilibrium_with": ["O₂ gas at 1000 K and 1 bar", "solid K₁₄Sc₄O₁₃ (structure by analogy)"]}, "opposite_growth": {"chemical_potentials_from_elements_at_0_K_eV": {"Sc": -2.28}, "in_equilibrium_with": ["elemental K", "solid Sc₂O₃ from the Materials Project"], "adds_to_formation_energy_eV": 6.32}, "unpaired_electrons": {"-2": 1, "-3": 0}, "capture_of_a_carrier": {"charge_before": -2, "captures": "electron", "zero_phonon_line_eV": 3.25, "relaxation_energy_eV": 1.12, "mean_phonon_energy_meV": 52, "huang_rhys_factor": 21.4, "classical_barrier_to_nonradiative_capture_eV": 1.01, "emission_peak_if_radiative_eV": 2.13, "emission_width_at_300_K_eV": 0.65}}, "structure": {"cell": {"a": 3.213, "c": 18.314}, "sites": [["K", "3a", 0, 0, 0], ["Sc", "3b", 0, 0, 0.5], ["O", "6c", 0, 0, 0.226]], "relaxed_in": "r²SCAN", "starting_structure": "a calculated one from the Materials Project"}, "ground_state": {"method": "r²SCAN", "program": "our DFT code", "energy_above_hull_meV_per_atom": 0, "magnetic_order": "none"}, "notes_on_the_results": {"notes": ["Aligned by the mean electrostatic potential, HSE06's valence-band top lies 0.71 eV below r²SCAN's, and its conduction-band bottom 0.48 eV above r²SCAN's, whose gap is 4.18 eV with the supercell's settings. Unless it is said below, a deep level stays put while those edges move, so its depth changes by that edge's shift.", "The level (−1/−2) isn't given: a further hole may well be held like the one before it, but this method can't show how deeply. At the level (−2/−3) the hole is localised on a single O (one with 3 K and 2 Sc neighbours). Its energy is taken from the orbital that it empties, in the distorted cell with that orbital filled, since r²SCAN would spread it out, and moves with the valence-band top from r²SCAN to HSE06.", "At a charge of −3, its 6 nearest O (at first 2.15 Å away) move about 0.25 Å outwards. At a charge of +1, one O atom nearby moves 1.9 Å, into the empty site, and then has 2 O at 1.49 Å. At a charge of +2, with one unpaired electron and 78% of the atoms' spin on four O, one O atom nearby moves 2.0 Å, into the empty site, and then has 2 O at 1.43 Å. At a charge of −2 the defect has the localised hole. 73% of its orbital is on one O, with 8% on one K nearby. The O's 2 bonds to Sc, of 2.04 Å, lengthen by 0.18 Å, and its 3 bonds to K, of 2.49 to 2.66 Å, lengthen by between 0.00 and 0.03 Å.", "At a charge of −2 the defect can capture an electron from the conduction-band bottom, which frees 3.25 eV. The atoms then move, by 1.8 amu^½ Å in mass-weighted distance, and give 1.12 eV to phonons, so the emission peaks at 2.13 eV. Of that relaxation, 0.41 eV is the correction for the cell's size, mostly for the ions' polarisation beyond it. The motion and its forces are only those within the cell. By the forces that set off that motion, the phonons' mean energy is 52 meV, and so the Huang–Rhys factor is 21. That makes the band 0.57 eV wide at half its height in the cold, and 0.65 eV at 300 K. The two states' parabolas cross 1.0 eV up, which is the classical barrier to capture without light. Any error in HSE06's gap passes into these energies. Stiff modes rule the phonons' mean energy, so the Huang–Rhys factor is a lower bound. In our tests in GaN, this method's emission peaks were 0.15 to 0.9 eV too low.", "These further numbers aren't settled. States at a charge of +3 and −1 aren't counted, since this method can't put a further, loosely held hole on the same footing as the trapped first one. If they are counted, then by r²SCAN's own states, at +3, +2, +1, 0, −1, −2 and −3, without the trapped one, (+3/+2) lies 0.20 eV above the valence-band top, (+1/−1) lies 1.07 eV above the valence-band top and (−1/−2) lies 1.43 eV above the valence-band top.", "With the Fermi level at the conduction-band bottom, K on Sc's site and a distant vacancy of K together cost 0.7 eV less, so there this vacancy may turn into such a pair. By this method a hole also traps itself in the perfect crystal, by 0.43 eV, so no more than the rest of its depth binds it to the defect. Whether a charge more positive than −1 is stable isn't known, since that turns on an energy that this method can't give.", "These numbers aren't settled, and are only for information. The charges that came out stable are +2, +1, −2 and −3. With the Fermi level at the valence-band top, the formation energy came out at 5.54 eV at a charge of 0 and 7.27 eV or less at −1. A bound isn't a run's energy, but that of the next charge with a weakly bound carrier added. Counted from the valence-band top, the runs put the level (+2/+1) at 0.66 eV and the level (+1/−2) at 1.08 eV.", "O₂ is taken as no richer than at 1000 K and 1 bar, and all else is at 0 K. With the Fermi level less than 2.15 eV below the conduction-band bottom its energy is below zero, so it would form until it had pushed the Fermi level back.", "The size correction reaches 1.8 eV, so the energy at a charge of −3 is less sure. Only the nearest neighbours are listed, so longer bonds may be left out. HSE06 often makes so wide a gap too narrow, by a few tenths of an eV or, in the widest, by over 2 eV, so levels may lie further from one edge or both than is given, and one just inside the true gap may be missed. The edges' error also passes into the formation energies of charged states, and of those with a shallow or localised carrier."]}, "run_times": {"this_property": ["Our DFT code, r²SCAN single point (4 atoms, 196 k-points): 2 s on 4 vCPUs (AMD EPYC).", "Our DFT code, HSE06 single point with band energies (4 atoms, 100 k-points, bands at 4 k-points): 77 s on 16 vCPUs (Intel Xeon).", "Our DFT code, r²SCAN single point with band energies (4 atoms, 432 k-points, bands at 4 k-points): 4 s on 4 vCPUs (AMD EPYC).", "Our DFT code, r²SCAN DFPT Γ-point phonons, permittivity and Born charges with their ground state (4 atoms, 196 k-points, further k-points of its own for the field's response): 13 s on 4 vCPUs (AMD EPYC).", "pydefect, finite-size charge corrections, 62 runs: 2 to 5 s each on 4 vCPUs (AMD EPYC), summing to 2.6 min.", "Its runs, timed or not, include those on the perfect crystal, and any on an element, but not those behind its hull of competing phases."]}}